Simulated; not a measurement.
{"formula": "Hf2Co3Sn2", "space_group": "R3m", "property": "magnetic ground state among collinear orders", "method": {"name": "r²SCAN", "program": "dft", "known_error": "On metals of V to Ni other than oxides and halides in our tests, it told rightly whether a magnet has a net moment or is an antiferromagnet in 82 of 96, made strong magnets' net moments 14% too large on average, and gave moments to 13 of 22 that have no magnetic order. Its competing phases and elements may have used any of our builds. Put on one zero, their energies agreed within 0.13 meV per atom in nine of ten, but about one magnetic run in fifty ended in another state."}, "notes": ["The moments are spins alone, and a site's is that within a sphere whose radius is about 0.4 of its atom's shortest bond.", "A label such as Co1 counts that element's sites, in the structure's order.", "The values with spin–orbit coupling rest on a further run, with no atom moved and the spins started along c. All the others leave it out.", "r²SCAN puts the magnetic metals Cr, Fe and Co too low in energy beside many of their compounds, so one that has been made can seem unstable, most of all where that element is among its competing phases.", "Plain r²SCAN's moments in the antiferromagnetic metals that we tested were about right where the measured ones are large, but 1 to 2 μB too high where those are about 2 μB or less. Plain r²SCAN also gives moments, small or large, to many metals that have no magnetic order."], "caution": "Some of these results are doubtful; see the notes after them.", "values": {"magnetic_order": "antiferromagnetic", "kind_of_order_is_decided_in_this_method": true, "net_moment_μB_per_formula_unit": 0.0, "site_moments_μB": {"Co1": [0.67, -0.67], "Co2": [0.65, -0.65], "Co3": [1.39, -1.39]}, "with_spin_orbit": {"sizes_of_spin_moments_μB": {"Co": {"from": 0.64, "to": 1.38}}}, "without_it_on_the_same_k_points": {"sizes_of_spin_moments_μB": {"Co": {"from": 0.66, "to": 1.39}}}, "list_of_orders": [{"order": "spins opposed in none of the Co1–Co3 pairs at 3.02 Å, none of the Co2–Co3 pairs at 3.06 Å and all of the Co1–Co2 pairs at 4.42 Å", "energy_meV_per_magnetic_atom": -3.7}, {"order": "the ground state's order (spins opposed in 1/3 of the Co1–Co3 pairs at 3.02 Å, 1/3 of the Co2–Co3 pairs at 3.06 Å and 2/3 of the Co1–Co2 pairs at 4.42 Å)", "energy_meV_per_magnetic_atom": -1.3}, {"order": "spins opposed in all of the Co1–Co3 pairs at 3.02 Å, none of the Co2–Co3 pairs at 3.06 Å and all of the Co1–Co2 pairs at 4.42 Å", "energy_meV_per_magnetic_atom": 0}]}, "structure": {"cell": {"a": 4.348, "c": 21.194}, "sites": [["Hf", "3a", 0, 0, 0], ["Hf", "3a", 0, 0, 0.4928], ["Co", "3a", 0, 0, 0.124], ["Co", "3a", 0, 0, 0.6194], ["Co", "3a", 0, 0, 0.8723], ["Sn", "3a", 0, 0, 0.25], ["Sn", "3a", 0, 0, 0.7444]], "relaxed_in": "r²SCAN", "starting_structure": "a calculated one from the Open Quantum Materials Database"}, "ground_state": {"method": "r²SCAN", "program": "dft", "energy_above_hull_meV_per_atom": 12}, "notes_on_the_results": {"notes": ["By their coarse meshes of k-points, the list's energies can be several meV off.", "Spins are opposed in 1/3 of the Co2–Co3 pairs at 3.03 Å and in 1/3 of the Co1–Co3 pairs at 3.05 Å.", "This is the lowest state found from 16 collinear starts. The list's distances and energies, per Co, are from rougher runs with fewer k-points, on the structure relaxed from parallel spins. With the two compared states relaxed and with the full k-points, this state lies 6.4 meV per Co below the state that parallel spins led to. The order that is lowest in the list ends 0.8 meV per Co above this one. Some spins of a parallel start turned over by themselves, so there is no relaxed parallel state to compare with. The list leaves out further states, from +4.4 up.", "In its magnetic order, a distortion strains the crystal by up to 0.4% and shifts atoms by up to 0.02 Å, which is averaged out in the structure that is given."]}}